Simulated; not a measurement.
{"series": "Knocking atoms off bare Al(100), then modified (added F: 32 in the cell, or 25.1 per nm²), along the normal", "what_changes": "the kicked atoms", "about": "These values are gathered from the members' own records, and the series may have further members that aren't given here. A pair of members is compared in the methods that have both. The methods disagree on it if two put it in opposite orders, each by more than any stated margin, and it's otherwise too close to tell if one is within that margin. Signs are counted likewise. A percentage is null where the mean size is within the margin. Agreement between methods doesn't show that they're right.", "quantities": [{"quantity": "the least kick that takes it off, in eV", "methods_and_checks": ["Molecular dynamics in r²SCAN in VASP, on few k-points, with each threshold found to within 3%. Where surfaces are compared, each has one site, chosen for its few bonds to the host, and beside a foreign atom if any is. It needn't be the easiest site. A group's atoms all get the same velocity, and the threshold for a recoil of just one of them could be quite different. A sample was searched again in other functionals. Three thresholds in r²SCAN were checked against electron-beam damage. A threshold's largest part is the energy to free an atom, which was checked by 24 elements' cohesive energies, without zero-point or spin–orbit terms. In r²SCAN those are a mean of 0.36 eV (6%) off, and the differences between elements 0.51 eV (25%), of which 94% have the right sign. The three thresholds meet the marks that were set beforehand, but those differences miss theirs, of 20%, so a comparison between elemental solids is rough."], "members": [{"member": "Al from atom 43, with 8 bonds to Al and F", "note": "It probably has to squeeze past another atom.", "r²SCAN": 16.6}, {"member": "F from atom 46, with 2 bonds to Al", "note": "Its own record lists doubts.", "r²SCAN": 9.48}]}, {"quantity": "the frozen removal energy, in eV", "methods_and_checks": ["In VASP, on few k-points. The energy to take the kicked atoms far away with every atom frozen, theirs and the slab's, as single points on the r²SCAN structure. The slab and the free atoms are each neutral, and each the lowest that a few starting spins led to. The other methods start from r²SCAN's electronic states, and only rVV10 has long-range dispersion. Nothing relaxes, so it's more than a desorption energy. It can't be measured."], "members": [{"member": "Al from atom 43, with 8 bonds to Al and F", "r²SCAN": 16.63, "r²SCAN+rVV10": 16.81, "PBEsol": 15.79, "RPBE": 14.3}, {"member": "F from atom 46, with 2 bonds to Al", "note": "Its own record lists doubts.", "r²SCAN": 7.92, "r²SCAN+rVV10": 7.98, "PBEsol": 8.03, "RPBE": 7.31}], "agreement": {"margin": 0.1, "all methods": {"on_each_member's_sign": {"agree": 2, "disagree": 0}, "on_each_pair's_order": {"agree": 1, "disagree": 0}}, "r²SCAN+rVV10 against r²SCAN": {"on_each_member's_sign": {"agree": 2, "disagree": 0}, "on_each_pair's_order": {"agree": 1, "disagree": 0}, "mean_difference": 0.12, "mean_absolute_difference_as_percent_of_the_mean_size": 1.0, "mean_absolute_difference_in_changes_between_members_as_percent_of_their_mean_size": 1.4}, "PBEsol against r²SCAN": {"on_each_member's_sign": {"agree": 2, "disagree": 0}, "on_each_pair's_order": {"agree": 1, "disagree": 0}, "mean_difference": -0.365, "mean_absolute_difference_as_percent_of_the_mean_size": 3.9, "mean_absolute_difference_in_changes_between_members_as_percent_of_their_mean_size": 10.9}, "RPBE against r²SCAN": {"on_each_member's_sign": {"agree": 2, "disagree": 0}, "on_each_pair's_order": {"agree": 1, "disagree": 0}, "mean_difference": -1.47, "mean_absolute_difference_as_percent_of_the_mean_size": 12.0, "mean_absolute_difference_in_changes_between_members_as_percent_of_their_mean_size": 19.7}}}]}